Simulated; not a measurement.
{"formula": "Nd3Zn11", "space_group": "Immm", "property": "orbital make-up of the electronic states", "method": {"name": "r²SCAN, with Löwdin's projections of the states", "program": "our DFT code", "known_error": "In our tests on 61 crystals, our DFT code and VASP agreed within 0.05 eV on a centre and 1 point on a share nine times in ten, but another choice of orbitals often changes a share by 10 to 60% of itself, and typically moves a centre by 0.1 eV, or by 0.3 for an early metal's d and 0.7 for a metal's p."}, "notes": ["Our DFT code projects the states on free atoms' orbitals, made orthogonal by Löwdin's method, and our own script averages over energy, so counts and shares are approximate.", "A shell's centre is the mean energy of the middle 80% of its filled states, over all its element's atoms, and its marks are the means around their 10% and 90% points. Its count includes its share of the bonds, so a formally empty shell has one too.", "In our tests against measurement (in arXiv:1505.05245 and arXiv:2007.11150), r²SCAN put the d states of Zn and Cd 1.6 to 3.2 eV too high.", "Energies are from the Fermi level, and states are counted down to −17 eV. A shell may have gaps between its marks, so its centre is a mean and needn't be a level. Weight in a distant band can pull a mark far out, and the centre too.", "Densities of states are of both spins, and are converged to about 5%, except beside narrow peaks and in dips. Those at the Fermi level are averaged over about 0.1 eV, so beside a steep edge they take in its tail.", "The d shell of Nd is wide enough to take in part of the neighbours' states, so its weight in the filled states and at the Fermi level can be too high.", "The remaining notes are on the crystal's structure and ground state.", "Nd is calculated as trivalent, with its 4f electrons held in the core, so their moment and levels are left out. Its PAW file is pslibrary's, regenerated with an added f projector that was set by agreement with VASP."], "caution": "Some of these results are doubtful; see the notes after them.", "values": {"filled_shells": {"Nd 5d": {"electrons_per_atom": 3.1, "centre_eV": -2.05, "lower_mark_eV": -6.1, "upper_mark_eV": -0.2}, "Zn 3d": {"electrons_per_atom": 10.0, "centre_eV": -7.42, "lower_mark_eV": -7.9, "upper_mark_eV": -6.9}}, "states_at_the_fermi_level_per_eV_per_atom": 0.46, "mean_states_per_eV_per_atom_in_ranges_from_the_fermi_level": {"−1.5 to 0 eV": 0.49, "−0.3 to 0 eV": 0.53, "0 to 0.3 eV": 0.43, "0 to 1.5 eV": 0.36}, "shares_at_the_fermi_level_percent": {"Nd 5d": 51, "Zn 3d": 2, "the rest": 47}, "states_at_the_fermi_level_per_eV_per_atom_of_its_element": {"Nd 5d": 1.1, "Zn 3d": 0.009}}, "structure": {"cell": {"a": 4.429, "b": 8.806, "c": 13.232}, "sites": [["Nd", "2a", 0, 0, 0], ["Nd", "4i", 0, 0, 0.2955], ["Zn", "2d", 0.5, 0, 0.5], ["Zn", "4h", 0, 0.1828, 0.5], ["Zn", "8l", 0, 0.2816, 0.1397], ["Zn", "8l", 0, 0.3587, 0.344]], "relaxed_in": "r²SCAN", "starting_structure": "a calculated one from the Materials Project"}, "ground_state": {"method": "r²SCAN", "program": "our DFT code", "energy_above_hull_meV_per_atom": 11, "magnetic_order_without_4f_moments": "none"}, "notes_on_the_results": {"notes": ["Within 1.5 eV of the Fermi level the density of states, per eV and atom and averaged over about 0.1 eV, is highest (0.59) at −0.90 eV. It stays above half of that from −1.93 to +0.68 eV, which reaches beyond those 1.5 eV. Within 1.5 eV of the Fermi level it is lowest (0.28) at +0.80 eV.", "The rest of the states lies in shells that aren't named, such as most elements' outer s, or in no orbital, as between the atoms. At the Fermi level it is so large that the named shells are a poor description. Most metals' empty p shells aren't projected on, so their neighbours' counts and shares take in part of that weight."]}, "run_times": {"this_property": ["Our DFT code, r²SCAN single point with density of states (14 atoms, 9×9×9 k-mesh, 17×17×17 k-mesh for the density of states): 2.1 min on 16 vCPUs (AMD EPYC)."]}}